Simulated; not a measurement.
{"formula": "BaLa2Se4", "space_group": "I-42d", "property": "band gap", "method": {"name": "HSE06, without phonons or spin–orbit coupling, but for the values that name the coupling", "program": "dft", "known_error": "In our tests on 150 semiconductors to which it gave 1 to 4 eV, HSE06 missed the measured gap by 0.3 eV on average, and was up to about 1 eV too narrow in ionic ones."}, "notes": ["The change that spin–orbit coupling makes to the gap is from HSE06 made self-consistent with it.", "In our tests on 16 gaps under 4 eV, HSE06 with the coupling was 0.2 eV narrower than measured on average, and it can be 1 eV narrower in an ionic crystal.", "Coordinates of k are in the reciprocal axes of the conventional cell."], "values": {"band_gap_eV": 2.57, "gap_type": "indirect, but nearly direct", "valence_top_at": "zone-boundary point k = (1, 0, 0)", "conduction_bottom_at": "Γ", "least_direct_gap_eV": 2.6, "least_direct_gap_at": "Γ", "band_gap_with_spin_orbit_eV": 2.43, "gap_type_with_spin_orbit": "direct", "valence_top_with_spin_orbit_at": "Γ", "least_direct_gap_with_spin_orbit_eV": 2.43}, "structure": {"cell": {"a": 9.277, "c": 9.211}, "sites": [["Ba", "4a", 0, 0, 0], ["La", "8d", 0.373, 0.25, 0.125], ["Se", "16e", 0.0775, 0.1694, 0.3107]], "relaxed_in": "r²SCAN+rVV10", "starting_structure": "a calculated one from the Materials Project"}, "ground_state": {"method": "r²SCAN+rVV10", "program": "dft", "energy_above_hull_meV_per_atom": 0, "band_gap_eV": 2.16, "magnetic_order": "none"}, "run_times": {"this_property": ["HSE06 single point with band energies, 2 runs (14 atoms): 20 s (2×2×2 k-mesh, bands at 1 k-point) and 53 s (3×3×3 k-mesh, bands at 4 k-points) on 16 vCPUs (AMD EPYC).", "r²SCAN+SOC single point with band energies (14 atoms, 3×3×3 k-mesh, with a search for the band edges over many further k-points): 18 s on 16 vCPUs (AMD EPYC).", "HSE06+SOC single point (14 atoms, 2×2×2 k-mesh): 54 s on 16 vCPUs (AMD EPYC).", "r²SCAN single point, 2 runs (14 atoms): 15 s (3×3×3 k-mesh) and 31 s (5×5×5 k-mesh) on 4 vCPUs (AMD EPYC).", "r²SCAN single point with band energies, 2 runs (14 atoms, 3×3×3 k-mesh): 26 s (bands at 12 k-points) and 47 s (bands at 38 k-points) on 4 vCPUs (AMD EPYC).", "Together these used 47 vCPU-minutes."]}}